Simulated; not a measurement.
{"formula": "HfNiGa", "space_group": "P-62c", "property": "electric field gradients and quadrupole couplings", "method": {"name": "r²SCAN", "program": "our DFT code", "known_error": "In our tests on 74 crystals, 83 quadrupole couplings of various elements lay typically 10% from the measured ones, and within 25% four times in five, though small ones can be far off."}, "notes": ["The gradients are for atoms at rest. Vzz is the tensor's principal value of largest size. A coupling is the size of eQVzz/h, for the isotope's tabulated quadrupole moment Q (Stone, IAEA, INDC(NDS)-0833, 2021). A site's number counts its element's sites in the structure's order.", "Spin–orbit coupling is left out, which can move the gradients at and beside Hf. In our tests it moved some heavy elements' by next to nothing, and Bi's in Bi₂Se₃ by over half."], "caution": "Some of these results are doubtful; see the notes after them.", "values": {"sites": {"Hf": {"Vzz_1e21_V_per_m2": 10.5, "asymmetry": 0.75, "isotope": "177Hf", "quadrupole_coupling_size_MHz": 857, "highest_NQR_line_MHz": 173}, "Ni1": {"Vzz_1e21_V_per_m2": 3.34, "asymmetry": 0.0, "isotope": "61Ni", "quadrupole_coupling_size_MHz": 13.1, "highest_NQR_line_MHz": 6.54}, "Ni2": {"Vzz_1e21_V_per_m2": 3.56, "asymmetry": 0.0, "isotope": "61Ni", "quadrupole_coupling_size_MHz": 13.9, "highest_NQR_line_MHz": 6.97}, "Ga": {"Vzz_1e21_V_per_m2": 2.97, "asymmetry": 0.99, "isotope": "69Ga", "quadrupole_coupling_size_MHz": 12.3, "highest_NQR_line_MHz": 7.09}}}, "structure": {"cell": {"a": 6.826, "c": 6.762}, "sites": [["Hf", "6h", 0.0099, 0.4073, 0.25], ["Ni", "2b", 0, 0, 0.25], ["Ni", "4f", "1/3", "2/3", 0.5201], ["Ga", "6g", 0.7392, 0, 0]], "relaxed_in": "r²SCAN", "starting_structure": "a guess, made by putting other elements into another crystal's structure, and relaxing or resizing it with learned potentials"}, "ground_state": {"method": "r²SCAN", "program": "our DFT code", "energy_above_hull_meV_per_atom": 0, "magnetic_order": "none"}, "notes_on_the_results": {"notes": ["By Löwdin's projections, Ga's p orbital along the axis of Vzz holds 0.84 electrons, and the two across it 0.91 each on average. These counts move charge from anions to cations, so they compare only between sites with like neighbours, and to about 0.03 electron. In our tests an imbalance of under 0.2 electron followed the gradient poorly.", "The gradient at Ni1 and Ni2 is less sure than the known error says. In our repeats of gradients over 0.3 × 10²¹ V/m² that passed our other checks, our DFT code's and VASP's sizes differed by over a quarter at 17 of 48 sites of Ni and 12 of 44 of Ir, against 4% of all others.", "At Hf, Ni1 and Ni2, a coarser mesh of k-points may change the gradient by up to a quarter, or by 0.04 × 10²¹ V/m² where it is small.", "Where the asymmetry is near 1, Vzz's sign and axis say little."]}, "run_times": {"this_property": ["Our DFT code, r²SCAN single point with electric field gradients, 2 runs (18 atoms): 67 s (8×8×8 k-mesh) and 84 s (10×10×10 k-mesh) on 16 vCPUs (Intel Xeon).", "Our DFT code, r²SCAN single point (18 atoms, 8×8×8 k-mesh): 89 s on 16 vCPUs (Intel Xeon).", "Together these used 64 vCPU-minutes."]}}